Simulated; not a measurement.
{"material": "amorphous SiO₂/largely crystalline HfO₂ with an oxide layer of 50% Ge and 50% Zr", "family": "dipole layers between amorphous silica and largely crystalline hafnia", "design": {"dopant": "Ge", "codopant": "Zr", "share": 50}, "added_cations_1e14_per_cm2": {"Ge": 3.63, "Zr": 3.63}, "method": "Learned potentials made this structure. NEP89 quenched the two films, and PET-MAD relaxed them, and then, with every mass set to 25 u, melted the middle of the stack at 5000 K, held it at 3200 K for 4.5 ps, cooled it to 1400 K in 9 ps and then to 100 K, and relaxed it. r²SCAN at 500 eV (PAW, Γ point, dipole correction) then relaxed it for up to 12 steps, towards 0.12 eV/Å. Atoms tagged 0 stayed where the potentials put them, and those tagged 2 moved as one body. The undoped stacks' and crystalline oxides' values were calculated beforehand in the DFT code, with the same PAW files. A threshold shift is the vacuum step of a blank, which is the same stack with a layer of HfO₂, less this stack's.", "check_against_measurements": "This method missed its check: for six elements, differences between mean shifts were 0.32 V off, where 0.25 was allowed and predicting no change gives 0.44. That supports a large change's direction, and not its size. The other quantities are unchecked. No measured shift was compared for Ge. No measured shift was compared for Zr.", "limits": "There is no silicon channel, gate metal or fixed charge, and the layer was put at the interface by hand. The potentials have no explicit long-range electrostatics. PET-MAD's energies favour large dipoles more than r²SCAN's do, so it probably exaggerates differences between layers. The slab's free faces can set its gap. The melt's height is fixed by an assumed volume for each oxide, which the added thickness mostly repeats.", "note": "This is one small glass. Its step scatters from glass to glass by 0.6 to 1.2 V, depending on the layer, so only the mean of many is a prediction. A state's shares are as the DFT code divides it among the atoms, and another division would give other shares.", "zero_of_the_shifts": "The blank only adds HfO₂ to HfO₂, which should shift nothing, yet its vacuum step lies 0.26 ± 0.05 V from that of the stack with no layer, for an unknown cause. So the zero of these shifts is unsure by about that much, and those from the blank were mostly more negative than the measured ones. This layer's mean shift is negative from the blank and positive from the stack with no layer, so the calculation doesn't show which way it moves a threshold.", "threshold_shift_of_all_cells_V": {"mean": -0.046, "standard_error": 0.062, "cells": 127, "mean_from_the_stack_with_no_layer": 0.218}, "r2SCAN": {"vacuum_step_hafnia_less_silica_eV": -0.567, "slab_gap_eV": 4.043, "highest_filled_state_shares": {"O": 0.95, "Si": 0.0, "Hf": 0.04, "Ge": 0.0, "Zr": 0.0}, "lowest_empty_state_shares": {"O": 0.59, "Si": 0.06, "Hf": 0.1, "Ge": 0.18, "Zr": 0.07}, "threshold_shift_V": -1.123, "largest_force_left_eV_per_angstrom": 0.085, "dopants": {"Ge": {"effective_coordination_number": 4.11, "oxygen_bond_angstrom": 1.77, "share_of_its_oxygens_on_Si": 0.27, "share_of_its_oxygens_on_Hf": 0.47}, "Zr": {"effective_coordination_number": 4.93, "oxygen_bond_angstrom": 2.071, "share_of_its_oxygens_on_Si": 0.24, "share_of_its_oxygens_on_Hf": 0.57}}, "Si_O_Si_bridges": 44, "oxygens_on_one_Si": 8, "O_O_bonds": 0}, "structure_from_the_learned_potentials": {"cell_angstrom": [10.5, 10.5, 29.0], "elements": "O O O O O O O O O Si O O Si Si O Si Si Si O O O O O O O Si O O O O O Si O O O O O O O O O O Si Si Si O Si O O O Si O O O Si Si O O Si Si Si O Si O Si Si O O Si O Si Si O Hf O O O O O O O Hf Hf O O O Hf Hf O Hf O O O Hf Hf O Hf O O O Hf O O O O O O Hf O O O O Hf O O Hf O Hf Hf O O O O Hf O Hf O O O O O Hf O Hf Hf O Hf Hf O Hf O Hf O O O O O Ge Ge O Zr Zr O O O Zr Ge Ge O O O Zr O O O O O O", "tags": "100100010010101110101101110110001101111000110010000000101110111110110000222121121221112121122211111112121211212221111122122112111222221221222122111111111111111111111111", "positions_angstrom": [[1.799, 2.461, 10.036], [7.977, 2.748, 6.806], [0.426, 9.484, 7.388], [1.918, 1.499, 12.382], [2.584, 2.646, 5.678], [4.185, 0.449, 6.139], [9.515, 9.741, 5.201], [1.593, 5.748, 9.776], [2.039, 4.202, 7.705], [7.746, 1.691, 8.001], [0.156, 9.976, 12.201], [6.371, 1.012, 7.544], [2.487, 1.094, 9.421], [0.568, 9.525, 5.762], [6.453, 4.355, 12.601], [5.285, 5.063, 9.648], [1.728, 5.848, 11.373], [9.56, 9.828, 8.176], [6.319, 10.227, 10.26], [1.297, 8.131, 5.264], [8.578, 6.114, 10.125], [4.081, 0.773, 9.564], [8.597, 4.931, 5.564], [8.68, 8.285, 11.81], [7.502, 2.043, 9.581], [1.403, 2.83, 11.575], [0.085, 3.268, 6.176], [5.399, 7.993, 12.523], [5.512, 6.383, 10.576], [8.351, 9.051, 7.42], [9.152, 0.88, 8.006], [5.559, 10.349, 6.797], [4.142, 3.122, 13.225], [0.242, 6.487, 11.72], [2.138, 6.81, 7.44], [1.866, 10.389, 10.347], [9.665, 9.444, 9.736], [6.098, 1.873, 11.847], [2.053, 4.311, 11.897], [9.245, 4.48, 8.148], [2.243, 1.184, 7.831], [7.773, 6.522, 7.515], [9.134, 6.644, 11.559], [1.717, 10.415, 11.985], [9.147, 3.828, 6.64], [1.614, 5.299, 5.382], [5.315, 3.287, 12.136], [8.038, 7.598, 5.179], [1.598, 0.23, 5.429], [6.657, 4.666, 8.775], [1.607, 3.85, 6.186], [4.051, 5.562, 8.698], [10.165, 6.702, 6.544], [6.602, 9.758, 5.658], [7.032, 1.082, 10.813], [1.216, 6.734, 6.105], [10.355, 3.11, 12.129], [3.054, 6.727, 11.731], [4.916, 9.862, 9.541], [2.69, 1.112, 6.261], [4.487, 7.428, 11.31], [2.644, 9.436, 12.877], [9.361, 9.724, 11.292], [4.166, 8.67, 10.321], [2.556, 8.947, 14.497], [8.066, 5.465, 8.696], [4.854, 3.842, 10.64], [8.336, 0.437, 11.571], [8.619, 6.443, 6.143], [5.19, 9.317, 8.029], [2.451, 5.576, 8.453], [8.099, 9.102, 5.809], [5.583, 3.914, 22.004], [4.113, 7.415, 23.391], [2.818, 2.168, 23.766], [6.539, 5.769, 20.191], [5.26, 9.164, 23.817], [8.137, 7.462, 18.45], [9.224, 1.615, 19.322], [8.113, 3.916, 21.814], [0.399, 7.679, 18.637], [6.7, 5.664, 22.295], [1.449, 2.168, 22.291], [1.0, 2.189, 20.273], [2.067, 5.595, 19.914], [1.495, 7.694, 14.542], [1.45, 9.166, 22.289], [2.478, 4.552, 18.11], [0.011, 2.164, 23.818], [3.879, 10.28, 19.994], [3.228, 3.01, 16.48], [2.818, 9.169, 23.764], [2.816, 5.671, 23.765], [4.113, 0.414, 23.394], [9.921, 3.617, 19.725], [9.121, 1.824, 16.124], [6.192, 3.987, 19.197], [1.724, 5.108, 16.21], [9.857, 6.904, 16.131], [2.894, 0.774, 18.652], [2.331, 7.44, 19.356], [2.863, 7.416, 21.807], [1.777, 9.345, 20.194], [5.258, 5.664, 23.817], [4.193, 3.54, 18.86], [8.067, 5.667, 23.77], [8.238, 4.072, 18.44], [4.43, 1.749, 17.592], [0.333, 3.917, 22.005], [5.434, 0.498, 19.01], [0.334, 7.417, 22.004], [0.011, 9.166, 23.817], [9.364, 7.416, 23.397], [0.67, 3.824, 18.272], [5.653, 5.774, 17.808], [7.931, 3.248, 16.617], [6.748, 9.092, 20.213], [0.254, 0.685, 15.762], [4.112, 3.914, 23.395], [8.113, 0.416, 21.812], [6.993, 9.326, 14.84], [8.069, 2.168, 23.772], [8.114, 7.415, 21.812], [0.428, 0.416, 19.519], [3.107, 6.588, 17.686], [6.7, 2.166, 22.297], [6.767, 2.272, 20.221], [0.772, 5.162, 13.948], [4.208, 8.355, 19.477], [2.863, 0.417, 21.808], [5.585, 0.416, 22.004], [9.366, 0.415, 23.395], [0.334, 0.416, 22.0], [1.448, 5.668, 22.291], [6.133, 7.415, 19.003], [5.26, 2.165, 23.821], [6.701, 9.166, 22.294], [7.562, 0.405, 19.54], [5.587, 7.415, 22.003], [9.363, 3.916, 23.398], [8.069, 9.169, 23.769], [9.343, 7.391, 20.016], [2.86, 3.916, 21.81], [0.01, 5.666, 23.819], [5.186, 0.507, 16.226], [0.344, 10.39, 17.598], [7.749, 10.087, 17.554], [10.323, 3.664, 13.836], [7.17, 4.899, 14.085], [1.98, 10.278, 15.208], [2.879, 3.834, 14.701], [7.082, 7.972, 13.474], [8.288, 6.183, 12.877], [3.91, 8.329, 15.14], [9.793, 5.549, 20.272], [4.671, 6.705, 16.158], [6.382, 9.796, 16.426], [0.782, 6.324, 15.352], [9.712, 9.584, 15.453], [0.888, 2.579, 14.704], [3.966, 5.421, 14.849], [9.545, 8.661, 17.208], [8.781, 4.072, 14.556], [5.782, 8.286, 17.128], [6.583, 6.502, 14.728], [9.395, 9.561, 19.783], [6.511, 3.984, 15.414], [6.318, 2.6, 17.603]]}, "structure_after_r2SCAN": {"cell_angstrom": [10.5, 10.5, 29.0], "elements": "O O O O O O O O O Si O O Si Si O Si Si Si O O O O O O O Si O O O O O Si O O O O O O O O O O Si Si Si O Si O O O Si O O O Si Si O O Si Si Si O Si O Si Si O O Si O Si Si O Hf O O O O O O O Hf Hf O O O Hf Hf O Hf O O O Hf Hf O Hf O O O Hf O O O O O O Hf O O O O Hf O O Hf O Hf Hf O O O O Hf O Hf O O O O O Hf O Hf Hf O Hf Hf O Hf O Hf O O O O O Ge Ge O Zr Zr O O O Zr Ge Ge O O O Zr O O O O O O", "tags": "100100010010101110101101110110001101111000110010000000101110111110110000222121121221112121122211111112121211212221111122122112111222221221222122111111111111111111111111", "positions_angstrom": [[1.85, 2.478, 10.0], [7.977, 2.748, 6.806], [0.426, 9.484, 7.388], [1.959, 1.494, 12.319], [2.584, 2.646, 5.678], [4.185, 0.449, 6.139], [9.515, 9.741, 5.201], [1.598, 5.722, 9.774], [2.039, 4.202, 7.705], [7.746, 1.691, 8.001], [0.213, 9.978, 12.18], [6.371, 1.012, 7.544], [2.517, 1.1, 9.407], [0.568, 9.525, 5.762], [6.554, 4.349, 12.49], [5.287, 5.061, 9.641], [1.753, 5.849, 11.37], [9.56, 9.828, 8.176], [6.345, 10.21, 10.247], [1.297, 8.131, 5.264], [8.593, 6.138, 10.093], [4.107, 0.773, 9.562], [8.597, 4.931, 5.564], [8.727, 8.296, 11.759], [7.513, 2.044, 9.576], [1.458, 2.839, 11.534], [0.085, 3.268, 6.176], [5.396, 8.042, 12.474], [5.513, 6.376, 10.572], [8.351, 9.051, 7.42], [9.152, 0.88, 8.006], [5.559, 10.349, 6.797], [4.227, 3.121, 13.161], [0.275, 6.536, 11.654], [2.138, 6.81, 7.44], [1.863, 10.39, 10.285], [9.704, 9.443, 9.723], [6.142, 1.845, 11.838], [2.125, 4.309, 11.866], [9.245, 4.48, 8.148], [2.243, 1.184, 7.831], [7.773, 6.522, 7.515], [9.176, 6.666, 11.508], [1.771, 10.413, 11.925], [9.147, 3.828, 6.64], [1.614, 5.299, 5.382], [5.397, 3.282, 12.083], [8.038, 7.598, 5.179], [1.598, 0.23, 5.429], [6.657, 4.666, 8.775], [1.607, 3.85, 6.186], [4.051, 5.562, 8.698], [10.165, 6.702, 6.544], [6.602, 9.758, 5.658], [7.064, 1.063, 10.799], [1.216, 6.734, 6.105], [10.415, 3.155, 12.059], [3.068, 6.735, 11.714], [4.93, 9.857, 9.541], [2.69, 1.112, 6.261], [4.491, 7.437, 11.288], [2.752, 9.442, 12.748], [9.414, 9.734, 11.278], [4.16, 8.654, 10.272], [2.733, 9.017, 14.387], [8.066, 5.465, 8.696], [4.884, 3.812, 10.599], [8.382, 0.437, 11.543], [8.619, 6.443, 6.143], [5.19, 9.317, 8.029], [2.451, 5.576, 8.453], [8.099, 9.102, 5.809], [5.854, 3.945, 21.792], [4.385, 7.446, 23.179], [3.089, 2.199, 23.554], [6.805, 5.807, 19.99], [5.531, 9.195, 23.605], [8.364, 7.503, 18.26], [9.468, 1.643, 19.119], [8.384, 3.947, 21.602], [0.644, 7.721, 18.444], [6.971, 5.695, 22.083], [1.72, 2.198, 22.08], [1.25, 2.226, 20.069], [2.299, 5.644, 19.748], [1.667, 7.776, 14.476], [1.722, 9.197, 22.077], [2.677, 4.584, 17.957], [0.283, 2.195, 23.606], [4.134, 10.302, 19.795], [3.383, 3.068, 16.363], [3.09, 9.2, 23.552], [3.088, 5.702, 23.553], [4.385, 0.445, 23.182], [10.134, 3.644, 19.558], [9.294, 1.896, 15.925], [6.408, 4.023, 19.031], [1.837, 5.145, 16.077], [10.001, 6.984, 16.005], [3.114, 0.797, 18.483], [2.565, 7.478, 19.162], [3.135, 7.447, 21.595], [2.024, 9.383, 19.988], [5.53, 5.695, 23.605], [4.409, 3.58, 18.7], [8.339, 5.698, 23.559], [8.449, 4.106, 18.272], [4.626, 1.806, 17.429], [0.604, 3.948, 21.793], [5.662, 0.544, 18.806], [0.606, 7.448, 21.792], [0.283, 9.197, 23.605], [9.636, 7.447, 23.185], [0.878, 3.857, 18.107], [5.847, 5.832, 17.636], [8.116, 3.315, 16.448], [6.99, 9.134, 20.004], [0.417, 0.746, 15.557], [4.384, 3.945, 23.183], [8.385, 0.447, 21.6], [7.166, 9.422, 14.666], [8.341, 2.199, 23.56], [8.386, 7.446, 21.601], [0.689, 0.463, 19.312], [3.298, 6.608, 17.499], [6.972, 2.197, 22.085], [7.012, 2.303, 20.021], [0.86, 5.292, 13.813], [4.444, 8.387, 19.261], [3.134, 0.448, 21.596], [5.857, 0.447, 21.793], [9.637, 0.446, 23.183], [0.606, 0.447, 21.789], [1.72, 5.699, 22.079], [6.373, 7.453, 18.818], [5.531, 2.196, 23.609], [6.973, 9.197, 22.082], [7.805, 0.45, 19.331], [5.859, 7.446, 21.792], [9.635, 3.946, 23.186], [8.34, 9.2, 23.558], [9.591, 7.408, 19.805], [3.132, 3.947, 21.598], [0.282, 5.697, 23.607], [5.359, 0.578, 16.038], [0.569, 10.478, 17.381], [7.942, 10.15, 17.351], [10.448, 3.772, 13.747], [7.274, 4.958, 13.957], [2.175, 10.384, 15.036], [3.009, 3.9, 14.606], [7.12, 8.032, 13.356], [8.331, 6.197, 12.809], [4.093, 8.42, 15.02], [10.045, 5.58, 20.087], [4.849, 6.76, 16.004], [6.55, 9.867, 16.254], [0.934, 6.404, 15.251], [9.884, 9.65, 15.282], [1.047, 2.695, 14.569], [4.077, 5.505, 14.695], [9.74, 8.76, 17.067], [8.91, 4.168, 14.458], [5.991, 8.344, 16.951], [6.671, 6.561, 14.614], [9.636, 9.59, 19.5], [6.633, 4.046, 15.289], [6.513, 2.649, 17.428]]}, "run_times": ["melt and quench of 2 cells with the learned potential PET-MAD, 64 runs (168 atoms): 2,109 to 6,136 s each on 4 vCPUs (AMD EPYC, Intel Xeon).", "r²SCAN relaxation, 128 runs (168 atoms): 109 to 1,569 s each on 16 vCPUs (AMD EPYC, Intel Xeon).", "HSE06 single point, 4 runs (168 atoms): 424 to 1,477 s each on 16 vCPUs (AMD EPYC, Intel Xeon)."]}